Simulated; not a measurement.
{"formula": "ZnFeO(PO4)", "space_group": "Cc", "property": "surface energy and band edges", "of": {"face": "(1 0 0)", "terminations": ["O, with O at 1.04 Å and ZnFeOP at 1.18 Å beneath it as cut", "O, with O at 1.06 Å and ZnFeOP at 1.18 Å beneath it as cut"]}, "method": {"name": "r²SCAN+U (U = 2.5 eV on Fe) on a slab", "program": "dft"}, "notes": ["The cut breaks 7.0 Fe–O (2.08 to 2.09 Å) bonds per nm², for the two new faces together.", "The slab's two sides differ, so its energy and stress are their means, and any pair of numbers is in the order of the terminations.", "With a U, the d or f electrons at a face may have several states, and no other was sought.", "The slab is bare and stoichiometric. A learned potential (PET-OMat) chose its cut.", "The remaining notes are on the crystal's structure and ground state.", "In our tests on oxides, the gap in r²SCAN with a U missed measured ones by 0.5 eV on average, and was about as often too wide as too narrow.", "r²SCAN+U can choose the wrong magnetic order, or give one to a crystal that really has none."], "caution": "Some of these results are doubtful; see the notes after them.", "structure": {"cell": {"a": 7.364, "b": 8.032, "c": 7.07, "beta": 117.69}, "sites": [["Zn", "4a", 0, 0.188, 0], ["Fe", "4a", 0.002, 0.495, 0.2713], ["P", "4a", 0.0026, 0.1402, 0.5211], ["O", "4a", 0.0026, 0.4178, 0.0199], ["O", "4a", 0.0228, 0.2494, 0.355], ["O", "4a", 0.1828, 0.0135, 0.6231], ["O", "4a", 0.3208, 0.4847, 0.9152], ["O", "4a", 0.4831, 0.2532, 0.1912]], "relaxed_in": "r²SCAN+U (U = 2.5 eV on Fe)", "starting_structure": "a calculated one from the Alexandria database", "slab": {"atoms": 96, "thickness_A": 19.6, "surface_cell": {"a": 7.07, "b": 8.03, "gamma": 90.0}}}, "values": {"mean_surface_energy_J_per_m2": null, "ionisation_energy_eV": null, "electron_affinity_eV": null}, "ground_state": {"method": "r²SCAN+U", "program": "dft", "energy_above_hull_meV_per_atom": 38, "magnetic_order": "antiferromagnetic"}, "notes_on_the_results": {"notes": ["As cut, the slab has an electric field inside, from a polar cut or from charge that passes between its sides, and it wasn't relaxed. Another termination of this face needn't have one. Such a field tilts a slab's levels, and makes its energy depend on its thickness. So its figures are unreliable, and none is given as a value."], "on_the_method": {"known_error": "None applies, since it gives no value."}}, "run_times": {"this_property": ["The learned potential PET-OMat, first guess at the structure, which DFT may not use (32 atoms): 9 s on 4 vCPUs (Intel Xeon).", "The learned potential PET-OMat, screening and relaxations of candidate slabs, 2 runs: 10 min (at most 96 atoms, 8 faces) and 12 min (at most 200 atoms, 5 faces) on 16 vCPUs (AMD EPYC).", "r²SCAN+U single point, 2 runs (spin-polarised): 21 s (32 atoms, 36 k-points) and 2.5 min (96 atoms, 9 k-points, cell with vacuum) on 16 vCPUs (Intel Xeon).", "r²SCAN+U single point with band energies (32 atoms, 3×3×3 k-mesh, bands at 1 k-point, spin-polarised): 10 s on 16 vCPUs (AMD EPYC).", "HSE06 single point with band energies (32 atoms, 3×3×3 k-mesh, bands at 2 k-points, spin-polarised): 56 s on 16 vCPUs (AMD EPYC).", "Together these used 7.0 vCPU-hours."]}}